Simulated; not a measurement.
{"formula": "GdYO3", "space_group": "Pnma", "property": "dielectric response", "method": {"name": "r²SCAN finite displacements for the vibrations and the Born charges, by forces and Berry phases, and HSE06 perturbation theory for the electronic permittivity, at 0 K, in its magnetic order", "program": "dft", "known_error": "In our tests of this method on magnetic insulators in which HSE06 gave a value, most of them with a U, the electronic permittivity was typically 5% from the measured one (12 crystals, whose mean errors reached 10%), and the static one typically 7% (15, many measured at room temperature, whose mean errors reached 21%)."}, "notes": ["The indices and the reflectance, at normal incidence, hold well below the gap and above the vibrations, and the polarisability is by Clausius and Mossotti's relation. A single permittivity is a mean over directions, and the single index and the reflectance follow from the mean electronic permittivity. The principal indices are listed lowest first, and the birefringence is their spread.", "Tensors have x along a and y in the plane of a and b, and a Born tensor is that of the atom at its site's listed position, with a row for each direction of the field. An element's sites are numbered in the structure's order.", "The listed frequencies are harmonic, at Γ and transverse, with each degenerate set given once, and a negative one is imaginary. Stability away from Γ wasn't calculated.", "The remaining notes are on the crystal's structure and ground state.", "The gap in r²SCAN is typically 20 to 30% too narrow, by our tests.", "r²SCAN can choose the wrong magnetic order, or give one to a crystal that really has none."], "caution": "Some of these results are doubtful; see the notes after them.", "structure": {"cell": {"a": 5.936, "b": 8.649, "c": 5.686}, "sites": [["Y", "4c", 0.0511, 0.25, 0.4764], ["Gd", "4a", 0, 0, 0], ["O", "4c", 0.4067, 0.25, 0.6604], ["O", "8d", 0.1904, 0.588, 0.6875]], "relaxed_in": "r²SCAN", "starting_structure": "a guess, made by putting other elements into a known structure and scaling its cell"}, "values": {"static_permittivity": null, "electronic_permittivity": 3.94, "ionic_permittivity": null, "refractive_index": 1.98, "principal_refractive_indices": [1.95, 2.0, 2.002], "birefringence": 0.051, "reflectance_below_the_gap": 0.109, "electronic_polarisability_Å3_per_formula_unit": 8.62, "static_permittivity_tensor": null, "electronic_permittivity_tensor": [[4.0, 0, 0], [0, 3.8, 0], [0, 0, 4.01]], "born_charges_e": [{"site": "Y", "mean": 3.75, "tensor": [[4.04, 0, 0.2], [0, 3.27, 0], [0.27, 0, 3.96]]}, {"site": "Gd", "mean": 4.01, "tensor": [[4.09, -0.07, 0.13], [-0.1, 3.83, 0.29], [0.11, 0.41, 4.1]]}, {"site": "O1", "mean": -2.56, "tensor": [[-2.27, 0, -0.49], [0, -2.67, 0], [-0.49, 0, -2.72]]}, {"site": "O2", "mean": -2.6, "tensor": [[-2.93, 0.33, 0.38], [0.35, -2.21, 0.22], [0.37, 0.17, -2.67]]}], "infrared_active_frequencies_cm-1": [-111, 28, 85, 103, 122, 126, 145, 152, 154, 183, 200, 223, 236, 274, 288, 316, 331, 376, 389, 400, 421, 446, 468, 523, 536], "permittivity_that_each_adds": null, "other_optical_frequencies_cm-1": [-37, 73, 78, 89, 98, 129, 137, 141, 158, 174, 175, 196, 253, 265, 277, 290, 291, 340, 352, 361, 363, 398, 435, 439, 468, 487, 488, 512, 541, 546, 619, 635], "highest_polar_longitudinal_frequency_cm-1": 662}, "ground_state": {"method": "r²SCAN", "program": "dft", "energy_above_hull_meV_per_atom": 132, "magnetic_order": "antiferromagnetic"}, "notes_on_the_results": {"notes": ["Perturbation theory here doesn't take r²SCAN with spin, so the electronic permittivity is HSE06's, on the same structure. The field's k-mesh was a little too coarse. So HSE06's response is corrected by half of the change that PBEsol shows from that mesh to a converged one, since HSE06's electronic permittivity changed by about that share in our tests. Uncorrected, the mean electronic permittivity is 3.89.", "The static permittivity is too unsure to count as a result. A vibration at Γ is imaginary, at 111i cm⁻¹, so in r²SCAN the crystal would distort, unless zero-point motion or heat holds it. The ions' response holds only at a minimum. Moving the atoms along the vibration at 111i cm⁻¹ would lower the space group to Pna2_1. From the electrons and the real vibrations alone, the static permittivity would be 93.4 along a, 14.4 along b and 31.5 along c, with a mean of 46.4.", "The lowest optical vibration's kinetic energy is 84% O and 10% Y, and the highest one's 100% O.", "By site, the lowest vibration's kinetic energy is 83% O2 and 10% Y.", "The structure's symmetry forbids piezoelectricity.", "For comparison, the crystal was relaxed again and calculated wholly in PBEsol. Its volume there is 2.0% smaller. That gives a mean electronic permittivity of 4.66 and no firm static one, with the lowest vibration at 84i cm⁻¹. That relaxation, and any run in PBEsol with phonons or Berry phases, count in this record's times, but not in its values.", "The remaining notes are on the crystal's structure and ground state.", "Another structure of this formula, one built by analogy with a form of GdErO₃, in space group C2, lies 128 meV per atom below the crystal."]}, "run_times": {"this_property": ["r²SCAN finite-difference Γ-point phonons with their ground state (20 atoms, 36 k-points, spin-polarised): 9.1 min on 16 vCPUs (AMD EPYC).", "r²SCAN single point with Berry-phase polarisation, 18 runs (20 atoms, 48 k-points, spin-polarised): 52 s to 2.8 min each on 16 vCPUs, summing to 27 min.", "HSE06 single point (20 atoms, 8 k-points, spin-polarised): 31 s on 16 vCPUs (AMD EPYC).", "HSE06 DFPT permittivity and Born charges with their ground state (20 atoms, 8 k-points, spin-polarised): 19 min on 16 vCPUs (AMD EPYC).", "PBEsol single point (20 atoms, 36 k-points, spin-polarised): 20 s on 4 vCPUs (AMD EPYC).", "PBEsol single point, 2 runs (20 atoms, 150 k-points, spin-polarised): 15 to 18 s each on 16 vCPUs (AMD EPYC).", "PBEsol single point with band energies, 4 runs (20 atoms, 150 k-points, spin-polarised): from 20 s (bands at 40 k-points) to 34 s (bands at 97 k-points) on 16 vCPUs (AMD EPYC), summing to 1.7 min.", "PBEsol DFPT permittivity and Born charges with their ground state, 2 runs (20 atoms, spin-polarised): 48 s (8 k-points) and 3.0 min (36 k-points, 144-point k-mesh for the field's response in a reduced basis) on 16 vCPUs (AMD EPYC).", "PBEsol relaxation (20 atoms, 36 k-points, spin-polarised, 7 steps): 12 s on 16 vCPUs (AMD EPYC).", "PBEsol DFPT Γ-point phonons, permittivity and Born charges with their ground state (20 atoms, 36 k-points, 144-point k-mesh for the field's response in a reduced basis, spin-polarised): 9.2 min on 16 vCPUs (AMD EPYC).", "Together these used 19 vCPU-hours."]}}